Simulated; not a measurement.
{"formula": "RbTi2(PO4)3", "space_group": "R-3c", "property": "lattice thermal conductivity", "of": {"temperature_K": 600}, "method": {"name": "the phonons' Boltzmann equation with three-phonon, four-phonon and isotope scattering, and wave-like tunnelling between branches, on forces from r²SCAN", "program": "The DFT code, phono3py 4.13 and FourPhonon 1.3, with our own scripts for the force constants", "known_error": "In our test of r²SCAN near 300 K on 7 crystals with such strongly damped phonons, it was typically a factor of 1.4 from the measured value, and mostly too low."}, "notes": ["The conductivity is a mean over directions, for the perfect lattice as it is at 0 K, whether or not that survives to this temperature.", "The force constants were fitted to the forces in 40 randomly displaced supercells, with Born charges found by perturbation theory with r²SCAN.", "The strongest bonds set the cubic forces' share, which says little of a loosely held atom.", "The carriers' medians are weighted by the heat that each mode carries, and that of the free path needn't be the product of the other two. These medians follow whichever modes still carry the heat, so more scattering can raise them.", "Branches are counted from the lowest at each wavevector.", "The phonons' mesh has 225 wavevectors, and a listed mode's share of the heat is that of all its equivalent wavevectors together. The modes nearest Γ also stand for the longer waves that the mesh misses, so their shares, and those of the lowest frequencies, depend on the mesh. The four-phonon rates are sampled at random, so the lifetime and share of a mode that is scattered mostly that way can be far off.", "Tunnelling between branches is in the conductivity, and is left out of the shares of the heat and of the medians.", "An element's sites are numbered in the order in which the structure lists them.", "Wavevectors q are in the reciprocal axes of the conventional cell.", "The remaining notes are on the crystal's structure and ground state.", "In a wide-gap oxide of Ti, V, Nb, Ta, Mo or W, the gap in r²SCAN is typically 0 to 15% below the measured edge of absorption, by our tests."], "caution": "Some of these results are doubtful; see the notes after them.", "structure": {"cell": {"a": 8.335, "c": 23.659}, "sites": [["Rb", "6b", 0, 0, 0], ["Ti", "12c", 0, 0, 0.1511], ["P", "18e", 0.2794, 0, 0.25], ["O", "36f", 0.0314, 0.2011, 0.898], ["O", "36f", 0.0657, 0.2121, 0.1995]], "relaxed_in": "r²SCAN", "starting_structure": "a measured one from the Crystallography Open Database"}, "values": {"conductivity_W_per_m_K": 1.6, "conductivity_by_axis_W_per_m_K": {"a": 1.5, "b": 1.5, "c": 1.7}, "isotopically_pure_conductivity_W_per_m_K": 1.6, "conductivity_in_100_nm_grains_W_per_m_K": 1.5, "conductivity_by_axis_within_one_100_nm_grain_W_per_m_K": {"a": 1.5, "b": 1.5, "c": 1.7}, "frequency_below_which_heat_is_carried_in_100_nm_grains_cm-1": {"50%": 164, "90%": 414}, "percent_of_heat_by_the_lowest_three_branches_in_100_nm_grains": 21, "lattice_thermal_diffusivity_mm2_per_s": 0.58, "isochoric_heat_capacity_MJ_per_m3_K": 2.72, "heat_carriers": {"median_free_path_nm": 0.94, "median_speed_km_per_s": 2.3, "median_lifetime_ps": 0.43, "percent_of_heat_capacity_that_carries_half_the_heat": 5.4}, "frequency_below_which_heat_is_carried_cm-1": {"50%": 157, "90%": 411}, "percent_of_heat_by_frequency_cm-1": {"0 to 50": 23, "50 to 100": 14, "100 to 150": 11, "150 to 200": 11, "200 to 250": 12, "250 to 300": 8, "300 to 350": 4, "350 to 400": 5, "400 to 450": 4, "450 to 500": 3, "over 500": 4}, "percent_of_heat_by_branch": {"1": 11, "2": 8, "3": 4, "4": 1, "5": 2, "6": 3, "7 to 108": 70}, "modes_that_carry_the_most_heat": [{"branch": 1, "at": "q = (1/5, 0, 0)", "equivalent_wavevectors": 6, "frequency_cm-1": 34, "speed_km_per_s": 3.0, "lifetime_ps": 8.2, "percent_of_heat": 6.5}, {"branch": 3, "at": "q = (0, 0, 1/3)", "equivalent_wavevectors": 2, "frequency_cm-1": 41, "speed_km_per_s": 8.5, "lifetime_ps": 3.7, "percent_of_heat": 3.3}, {"branch": 2, "at": "q = (1/5, 0, 0)", "equivalent_wavevectors": 6, "frequency_cm-1": 46, "speed_km_per_s": 4.7, "lifetime_ps": 1.5, "percent_of_heat": 2.8}, {"branch": 2, "at": "q = (1/5, 0, 1/3)", "equivalent_wavevectors": 6, "frequency_cm-1": 42, "speed_km_per_s": 3.6, "lifetime_ps": 2.0, "percent_of_heat": 1.8}, {"branch": 1, "at": "q = (0, 1/5, 1/3)", "equivalent_wavevectors": 6, "frequency_cm-1": 37, "speed_km_per_s": 2.8, "lifetime_ps": 2.5, "percent_of_heat": 1.4}, {"branch": 1, "at": "q = (1/5, 0, 1/3)", "equivalent_wavevectors": 6, "frequency_cm-1": 40, "speed_km_per_s": 2.1, "lifetime_ps": 4.5, "percent_of_heat": 1.4}, {"branch": 1, "at": "q = (0, 0, 1/3)", "equivalent_wavevectors": 2, "frequency_cm-1": 24, "speed_km_per_s": 4.7, "lifetime_ps": 4.9, "percent_of_heat": 1.4}, {"branch": 2, "at": "q = (0, 0, 1/3)", "equivalent_wavevectors": 2, "frequency_cm-1": 24, "speed_km_per_s": 4.7, "lifetime_ps": 4.9, "percent_of_heat": 1.4}], "heat_capacity_weighted_anharmonic_linewidth_percent_of_frequency": 7.8, "that_linewidth_without_four_phonon_scattering_percent": 4.5, "cubic_forces_at_classical_thermal_displacements_percent_of_harmonic": 19, "four_phonon_percent_of_heat_carrying_phonons_scattering": 30, "tunnelling_percent_of_conductivity": 63}, "ground_state": {"method": "r²SCAN", "program": "dft", "energy_above_hull_meV_per_atom": 0, "magnetic_order": "none"}, "notes_on_the_results": {"notes": ["The conductivity would be 25% higher without four-phonon scattering, and 1% higher in the relaxation-time approximation.", "Our own correction for the longest sound waves, which phono3py's mesh samples poorly, gives 2% of the conductivity.", "The grains' walls are taken to scatter every phonon. The conductivity in grains includes 0.99 W/(m K) of tunnelling, which was calculated again with the walls' scattering added to the modes' widths. The values by axis within one grain include tunnelling.", "Tunnelling isn't calculated again for the mean values without four-phonon scattering and with one isotope of each element, but is held at 0.99 W/(m K).", "By the fitted force constants, the lowest optical mode at Γ is 47 cm⁻¹, moving the atoms mostly perpendicular to c, with 98% of its kinetic energy on O (75% on O1 and 23% on O2); and the lowest mode of the waves that double the cell, at q = (1/2, 0, 1/2), is 39 cm⁻¹, moving the atoms mostly perpendicular to c, with 65% of its kinetic energy on Rb and 27% on O (16% on O1 and 11% on O2). Under 40 cm⁻¹ the fit can be off by tens of cm⁻¹, and can hide a weak instability. A mode can be low because its atoms are heavy, so these shares needn't show which atom is held most loosely.", "At 600 K its phonons are strongly damped. Heat then also shifts their frequencies, which is left out, and can change the value by a third or more.", "A separate calculation of its harmonic spectrum, by frozen waves, found no imaginary mode at its own wavevectors."]}, "run_times": {"this_property": ["Drawing of randomly displaced supercells: 3 s on 4 vCPUs (AMD EPYC).", "r²SCAN single point, 44 runs: from 9 s (108 atoms, 2 k-points) to 43 s (180 atoms, 4 k-points) on 16 vCPUs, summing to 15 min.", "r²SCAN DFPT permittivity and Born charges with their ground state (36 atoms, 25 k-points, further k-points of its own for the field's response): 23 s on 16 vCPUs (AMD EPYC).", "phono3py and FourPhonon, phonon Boltzmann transport with three-phonon scattering and randomly sampled four-phonon processes, after a fit of force constants to given forces (36 atoms, 225 three-phonon q-points): 8.6 min on 16 vCPUs (AMD EPYC).", "Together these used 6.3 vCPU-hours."]}}